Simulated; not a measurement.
{"formula": "BeB2C2", "space_group": "Pmmn", "property": "electronic permittivity and Born charges", "method": {"name": "HSE06 perturbation theory, with the ions held, on the structure from r²SCAN", "program": "dft", "known_error": "In our tests of HSE06 on 19 crystals without moments, the electronic permittivity was typically 2% from the measured one, and at worst 35% too low."}, "notes": ["The indices and the reflectance, at normal incidence, hold well below the gap and above the vibrations, and the polarisability is by Clausius and Mossotti's relation. A single permittivity is a mean over directions, and the single index and the reflectance follow from the mean electronic permittivity. The principal indices are listed lowest first, and the birefringence is their spread.", "Tensors have x along a and y in the plane of a and b, and a Born tensor is that of the atom at its site's listed position, with a row for each direction of the field. An element's sites are numbered in the structure's order.", "The structure's stability wasn't tested in HSE06."], "caution": "Some of these results are doubtful; see the notes after them.", "values": {"electronic_permittivity": 7.61, "refractive_index": 2.76, "principal_refractive_indices": [2.422, 2.907, 2.92], "birefringence": 0.498, "reflectance_below_the_gap": 0.219, "electronic_polarisability_Å3_per_formula_unit": 6.39, "electronic_permittivity_tensor": [[8.53, 0, 0], [0, 5.87, 0], [0, 0, 8.45]], "born_charges_e": [{"site": "Be", "mean": 1.11, "tensor": [[0.77, 0, 0], [0, 2.06, 0.1], [0, 0.06, 0.49]]}, {"site": "B1", "mean": 1.15, "tensor": [[1.22, 0, 0], [0, 0.01, 0], [0, 0, 2.21]]}, {"site": "B2", "mean": 2.04, "tensor": [[2.61, 0, 0], [0, 0.86, 0], [0, 0, 2.64]]}, {"site": "B3", "mean": 1.18, "tensor": [[1.94, 0, -0.34], [0, 0.21, 0], [-0.62, 0, 1.39]]}, {"site": "C1", "mean": -1.69, "tensor": [[-2.15, 0, 0], [0, -0.99, 0], [0, 0, -1.93]]}, {"site": "C2", "mean": -2.3, "tensor": [[-2.21, 0, 0], [0, -2.31, 0], [0, 0, -2.39]]}, {"site": "C3", "mean": -1.88, "tensor": [[-2.44, 0, 0.25], [0, -1.06, 0], [0.32, 0, -2.15]]}]}, "structure": {"origin_choice": 2, "cell": {"a": 5.414, "b": 6.134, "c": 4.684}, "sites": [["Be", "4e", 0.25, 0.0465, 0.182], ["B", "2a", 0.25, 0.25, 0.5204], ["B", "2b", 0.25, 0.75, 0.5021], ["B", "4f", 0.5017, 0.25, 0.007], ["C", "2a", 0.25, 0.25, 0.8547], ["C", "2b", 0.25, 0.75, 0.1671], ["C", "4f", 0.0071, 0.25, 0.3384]], "relaxed_in": "r²SCAN", "starting_structure": "a calculated one from the Materials Project"}, "ground_state": {"method": "r²SCAN", "program": "dft", "energy_above_hull_meV_per_atom": 12, "magnetic_order": "none"}, "notes_on_the_results": {"notes": ["Where the gap without exact exchange is narrow or closed, as it is here, HSE06's electronic permittivity can be far off.", "The remaining notes are on the crystal's structure and ground state.", "In r²SCAN, a gap as narrow as this crystal's is often half the real one, or less."]}, "run_times": {"this_property": ["HSE06 single point (20 atoms, 48 k-points): 8 s on 16 vCPUs (AMD EPYC).", "HSE06 DFPT permittivity and Born charges with their ground state (20 atoms, 48 k-points, further k-points of its own for the field's response): 3.7 min on 16 vCPUs (AMD EPYC).", "Together these used 61 vCPU-minutes."]}}